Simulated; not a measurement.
{"formula": "SrInAl", "space_group": "C2/m", "property": "optical response and colour of a metal", "method": {"name": "r²SCAN", "program": "dft", "known_error": "In our tests on 21 metals, its reflectance near 633 nm missed the measured one by 4 percentage points in the median, but by 19 to 28 in copper, TiN and AuAl₂, and in an earlier test by 38 in VN."}, "notes": ["The spectrum is that of independent particles, without local fields or spin–orbit coupling. The free electrons' damping isn't calculated, but taken as 0.1 eV. The transitions between bands are smeared by 0.1 eV, and their lifetimes, which would smooth peaks and dips, are left out.", "A reflectance is a flat surface's at normal incidence, and the colour is that of its mirror reflection in daylight. They and ε are means over polarisations. The film is free-standing and has that mean ε, and the sunlight is AM1.5G. The sphere is far smaller than the wavelength, and a value for a range is a mean over photon energy.", "The lowest plasmon is taken as the first energy at which ε₁ rises through zero with an ε₂ under 2, or under 5 if that zero is sharp. The strongest peak of energy loss can lie far higher. Over 8 eV ε₁ often grazes zero, so the plasmon can be many eV wide, and another zero could have counted. Its energy hasn't been tested against measurement."], "caution": "The crystal's structure or ground state is in some doubt; see the notes after the results.", "structure": {"cell": {"a": 11.451, "b": 4.939, "c": 8.058, "beta": 133.8}, "sites": [["Sr", "4i", 0.0465, 0, 0.2975], ["In", "4i", 0.3314, 0, 0.2627], ["Al", "4i", 0.3467, 0, 0.9074]], "relaxed_in": "r²SCAN", "starting_structure": "a calculated one from the Materials Project"}, "values": {"unscreened_plasma_energy_of_free_electrons_eV": 2.68, "least_unscreened_plasma_energy_over_polarisations_eV": 2.07, "polarisation_of_plasmon_and_onset": "in the direction in which the crystal conducts best", "lowest_plasmon_eV": 11.44, "interband_onset_eV": null, "reflectance_percent": {"450 nm": 60, "550 nm": 62, "633 nm": 57, "650 nm": 57}, "permittivity_at_633_nm": {"ε1": 6.6, "ε2": 30}, "interband_ε2": {"0.5 eV": 22, "0.75 eV": 24, "1 eV": 29, "1.25 eV": 28, "1.5 eV": 26, "2 eV": 31, "3 eV": 17, "5 eV": 3.7}, "colour_CIELAB": {"L*": 82, "a*": -3, "b*": 0, "C*": 3}, "sunlight_absorbed_by_an_opaque_piece_percent": 42, "daylight_through_a_10_nm_film_percent": 14, "width_of_hyperbolic_range_eV": 0.0, "absorption_of_a_small_sphere_in_water_um2_per_um3": {"400 to 700 nm": 11, "700 to 1350 nm": 3.8}, "mean_interband_ε2_from_800_to_2500_nm": 26}, "ground_state": {"method": "r²SCAN", "program": "dft", "energy_above_hull_meV_per_atom": 15, "magnetic_order": "none"}, "notes_on_the_results": {"notes": ["The free electrons' plasma energy is 2.68 eV (3.2 along b, 2.7 at 30° from a and 2.1 at 14° from c). The plasmon is given for light polarised in the direction in which the crystal conducts best. That polarisation's ε₁ first rises through zero at 0.54 eV, but with an ε₂ of 37 that is too damped to count as a plasmon. The lowest zero that is sharp, or has little loss, is the plasmon at 11.44 eV.", "Up to 8 eV, the mean ε₂ of the transitions between bands has local peaks of 29 at 1.0 eV and 32 at 2.1 eV. For light polarised in the direction in which the crystal conducts best, the ε₂ of the transitions between bands is already over 1 at 0.3 eV, the lowest energy that is looked at, so no onset is given. A clear window, in which it stays under 1 just above the plasmon, is looked for only where the plasmon lies under 5 eV.", "At 633 nm, depending on the polarisation, the reflectance runs from 56 to 59%, a contrast of 3 points.", "The absorption of a small sphere of it in water has no strong, clear peak between 0.5 and 5 eV, but rises to 142 μm² per μm³ by 5 eV. The sphere's plasmon needs ε₁ near −3.5 and a small ε₂.", "From 0.33 eV to 0.54 eV, ε₁ is negative for one polarisation and positive for another, and that is the widest of several such stretches. But to count as hyperbolic it has to be larger in size than ε₂ in both, and no such range is 0.05 eV wide. Within that stretch it comes nearest at 0.40 eV, where ε is −21 + 48i along b and 9.4 + 22i at 22° from c.", "The remaining notes are on the crystal's structure and ground state.", "Learned potentials relaxed some other structures of this formula and put them higher, and DFT didn't calculate them, so one may still be lower."]}, "run_times": {"this_property": ["r²SCAN single point with independent-particle optics (6 atoms, 360 k-points, 83 bands, k·p interpolation between the k-points): 89 s on 4 vCPUs (AMD EPYC)."]}}